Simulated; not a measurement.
{"series": "Capture at the levels of Ge_N in wurtzite GaN", "what_changes": "the charge", "about": "These values are gathered from the members' own records, and the series may have further members that aren't given here. A pair of members is compared in the methods that have both. The methods disagree on it if two put it in opposite orders, each by more than any stated margin, and it's otherwise too close to tell if one is within that margin. Signs are counted likewise. A percentage is null where the mean size is within the margin. Agreement between methods doesn't show that they're right.", "quantities": [{"quantity": "the level above the valence band, in eV", "methods_and_checks": ["DFT, in supercells of 120 to 224 sites, with the screened hybrid HSE06, r²SCAN with 1/ε∞ of exact exchange (DD-r²SCAN), the middle-range hybrid HISS and plain r²SCAN. Each has its own band edges and its own curves, along the line between the two charges' minima. A small v is a vacancy. HSE06's levels passed their lab check, missing 55 measured ones, mostly in Si, Ge and GaN, by 0.13 eV on average (10% of the gap), while HISS's and r²SCAN's failed it. HSE06's differences within a host missed by 0.14 eV, nearly their own mean size, its only three in oxides were about 0.4 eV too shallow, and no gate oxide or silicon nitride was checked."], "members": [{"member": "(+4/+3)", "note": "+4 is never the stable charge. +3 is never the stable charge. Its own record has further notes. In Ge_N(+4), Ge has left its site. It's outside the gap in r²SCAN. The search for starts, in HSE06 or r²SCAN, met a state well under its own lowest Ge_N(+3), at this charge or another, in which the host had rearranged further or another defect had formed. That state wasn't taken as a start.", "DD-r²SCAN": 0.41, "HISS": 0.61, "r²SCAN": -0.34}, {"member": "(+3/+2)", "note": "+3 is never the stable charge. Its own record has further notes. It's outside the gap in r²SCAN. The search for starts, in HSE06 or r²SCAN, met a state well under its own lowest Ge_N(+3), at this charge or another, in which the host had rearranged further or another defect had formed. That state wasn't taken as a start.", "HSE06": 0.24, "HISS": 0.56, "r²SCAN": -0.49}, {"member": "(+2/+1)", "note": "Its own record has further notes.", "HSE06": 0.87, "DD-r²SCAN": 1.04, "HISS": 1.15, "r²SCAN": 0.33}, {"member": "(+1/0)", "HSE06": 1.33, "DD-r²SCAN": 1.53, "HISS": 1.63, "r²SCAN": 0.83}, {"member": "(0/-1)", "HSE06": 1.85, "DD-r²SCAN": 2.07, "HISS": 2.18, "r²SCAN": 1.37}]}, {"quantity": "the mean of the two charges' relaxation energies, in eV", "methods_and_checks": ["DFT, in supercells of 120 to 224 sites, with the screened hybrid HSE06, r²SCAN with 1/ε∞ of exact exchange (DD-r²SCAN), the middle-range hybrid HISS and plain r²SCAN. Each has its own band edges and its own curves, along the line between the two charges' minima. A small v is a vacancy. These missed their lab check: 20 in HSE06, mostly in GaN, were too large by 0.17 eV on average (53% of their mean), as an offset and not a factor, though changes within a host were good to 28%."], "members": [{"member": "(+4/+3)", "note": "+4 is never the stable charge. +3 is never the stable charge. Its own record has further notes. In Ge_N(+4), Ge has left its site.", "HSE06": 1.34, "DD-r²SCAN": 1.39, "HISS": 1.53, "r²SCAN": 1.19}, {"member": "(+3/+2)", "note": "+3 is never the stable charge. Its own record has further notes. r²SCAN's rests on an extended curve.", "HSE06": 1.58, "DD-r²SCAN": 1.64, "HISS": 1.86, "r²SCAN": 1.37}, {"member": "(+2/+1)", "note": "Its own record has further notes.", "HSE06": 0.55, "DD-r²SCAN": 0.55, "HISS": 0.62, "r²SCAN": 0.47}, {"member": "(+1/0)", "DD-r²SCAN": 0.55, "HISS": 0.6, "r²SCAN": 0.48}, {"member": "(0/-1)", "DD-r²SCAN": 0.55, "HISS": 0.6, "r²SCAN": 0.47}]}, {"quantity": "the classical barrier to capturing an electron, in eV, where the level is in the gap and the curves give one under 2.5", "methods_and_checks": ["DFT, in supercells of 120 to 224 sites, with the screened hybrid HSE06, r²SCAN with 1/ε∞ of exact exchange (DD-r²SCAN), the middle-range hybrid HISS and plain r²SCAN. Each has its own band edges and its own curves, along the line between the two charges' minima. A small v is a vacancy. These missed their lab check: half of 16 in HSE06 were 0.12 to 2.3 eV where the measured activation energy is under 0.09, so a high one doesn't show that the real capture is slow."], "members": [{"member": "(+4/+3)", "note": "+4 is never the stable charge. +3 is never the stable charge. Its own record has further notes. In Ge_N(+4), Ge has left its site. HSE06's, DD-r²SCAN's and HISS's rest on an extended curve."}, {"member": "(+3/+2)", "note": "+3 is never the stable charge. Its own record has further notes. HSE06's and DD-r²SCAN's rest on an extended curve."}, {"member": "(+2/+1)", "note": "Its own record has further notes. HSE06's, DD-r²SCAN's, HISS's and r²SCAN's rest on an extended curve."}, {"member": "(+1/0)", "note": "HSE06's, DD-r²SCAN's, HISS's and r²SCAN's rest on an extended curve."}, {"member": "(0/-1)"}]}, {"quantity": "the classical barrier to capturing a hole, in eV, where the level is in the gap and the curves give one under 2.5", "methods_and_checks": ["DFT, in supercells of 120 to 224 sites, with the screened hybrid HSE06, r²SCAN with 1/ε∞ of exact exchange (DD-r²SCAN), the middle-range hybrid HISS and plain r²SCAN. Each has its own band edges and its own curves, along the line between the two charges' minima. A small v is a vacancy. These missed their lab check: half of 16 in HSE06 were 0.12 to 2.3 eV where the measured activation energy is under 0.09, so a high one doesn't show that the real capture is slow."], "members": [{"member": "(+4/+3)", "note": "+4 is never the stable charge. +3 is never the stable charge. Its own record has further notes. In Ge_N(+4), Ge has left its site.", "HISS": 0.08}, {"member": "(+3/+2)", "note": "+3 is never the stable charge. Its own record has further notes. DD-r²SCAN's rests on an extended curve."}, {"member": "(+2/+1)", "note": "Its own record has further notes.", "HSE06": 0.07, "r²SCAN": 0.01}, {"member": "(+1/0)", "note": "HSE06's, DD-r²SCAN's, HISS's and r²SCAN's rest on an extended curve."}, {"member": "(0/-1)", "note": "HSE06's, DD-r²SCAN's, HISS's and r²SCAN's rest on an extended curve."}]}]}